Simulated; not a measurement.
{"formula": "LiPrO2", "space_group": "P2_1/c", "property": "elastic stiffness", "method": {"name": "r²SCAN, from the stresses under strains of about 1% with the atoms relaxed, at 0 K", "program": "our DFT code", "known_error": "In our tests of r²SCAN on semiconductors and insulators without moments, the bulk modulus was typically 6% from the measured one (167 crystals), and the shear modulus 4%, mostly too high (57)."}, "notes": ["The constants are the independent ones, in Voigt's notation, with x along a and y in the plane of a and b.", "The first three moduli are a polycrystal's, as Hill's means of Reuss's and Voigt's bounds, and they give the sound speeds and the Debye temperature. The hydrostatic bulk modulus is a single crystal's, in the limit of zero pressure. The minimum conductivity is Cahill's estimate of what vibrations alone would carry in the same solid fully disordered, at high temperature, and isn't the crystal's.", "An elastically stable crystal can still have unstable vibrations.", "With 4f held in the core, any softening from those electrons' order or their response to a strain is left out. In our tests on 19 such crystals of trivalent lanthanides, eight of them elements, the bulk modulus was typically 4% from the measured one.", "The remaining notes are on the crystal's structure and ground state.", "Pr is calculated as trivalent, with its 4f electrons held in the core, so their moment and levels are left out. Its PAW file is pslibrary's, regenerated with an added f projector that was set by agreement with VASP.", "Pr's filled 4f level can really lie above the anions' bands, and narrow the gap greatly.", "The gap in r²SCAN is usually too narrow, unless a real 4f level lies inside it."], "caution": "The crystal's structure or ground state is in some doubt; see the notes after the results.", "values": {"bulk_modulus_GPa": 113, "shear_modulus_GPa": 60.8, "young_modulus_GPa": 155, "poisson_ratio": 0.27, "elastically_stable": true, "elastic_constants_GPa": {"C11": 211, "C12": 89.1, "C13": 45.9, "C22": 260, "C23": 84.4, "C33": 153, "C44": 47.0, "C55": 62.0, "C66": 75.3, "C15": 28.9, "C25": -10.1, "C35": -12.9, "C46": 2.6}, "density_g_per_cm3": 5.87, "hydrostatic_bulk_modulus_GPa": 108, "bulk_modulus_bounds_GPa": [108, 118], "shear_modulus_bounds_GPa": [57.9, 63.8], "universal_anisotropy_index": 0.61, "bulk_over_shear_modulus": 1.85, "young_moduli_along_x_y_z_GPa": [160, 189, 121], "linear_compressibilities_along_x_y_z_per_TPa": [3.22, 1.13, 4.94], "longitudinal_sound_speed_km_per_s": 5.75, "transverse_sound_speed_km_per_s": 3.22, "mean_sound_speed_km_per_s": 3.58, "debye_temperature_K": 457, "minimum_lattice_thermal_conductivity_W_per_m_K": 1.2}, "structure": {"cell": {"a": 5.813, "b": 6.146, "c": 5.827, "beta": 102.26}, "sites": [["Li", "4e", 0.1638, 0.1418, 0.1888], ["Pr", "4e", 0.2989, 0.57, 0.1984], ["O", "4e", 0.0733, 0.6305, 0.7961], ["O", "4e", 0.4084, 0.2386, 0.9838]], "relaxed_in": "r²SCAN", "starting_structure": "a calculated one from the Materials Project"}, "ground_state": {"method": "r²SCAN", "program": "our DFT code", "energy_above_hull_meV_per_atom": 0, "magnetic_order_without_4f_moments": "none"}, "notes_on_the_results": {"notes": ["The remaining notes are on the crystal's structure and ground state.", "Learned potentials relaxed some other structures of this formula and put them higher, and DFT didn't calculate them, so one may still be lower."]}, "run_times": {"this_property": ["Our DFT code, r²SCAN relaxation in a fixed cell for the elastic constants, 9 runs (16 atoms, 90 k-points): from 8 s (2 steps) to 19 s (5 steps) on 16 vCPUs (AMD EPYC), summing to 2.1 min."]}}